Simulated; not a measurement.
{"formula": "W3MoTe2Se6", "space_group": "P-6m2", "property": "phonon spectrum", "method": {"name": "harmonic phonons by finite displacements in r²SCAN+rVV10", "program": "The DFT code for the forces and phonopy 4.13 for the interpolation, with our own scripts for the force constants and sums", "known_error": "In our tests of r²SCAN on insulators without moments, the highest optical frequency at Γ, without any longitudinal shift, was typically 1.3% from the measured one (91 crystals) and the entropy at 298 K 1.2% (62), with nine in ten within about 6 and 4%, but one soft polar mode was 30% too low."}, "notes": ["The force constants are from frozen waves at 4 distinct wavevectors, on a superlattice that is at least 6 Å across.", "The LO–TO splitting is from Born charges and ε∞ found by perturbation theory with r²SCAN.", "The sums over the modes are given whether or not the crystal survives to each temperature, and leave out anharmonicity and thermal expansion.", "An instability between the calculated wavevectors could be missed, as could a weak one to a uniform strain.", "The Debye temperature is that of a Debye spectrum with the same mean frequency, and can lie far from the usual one, which rests on the sound waves.", "The dispersion's lines are in the reciprocal axes of the conventional cell, and run from Γ up to the wave that doubles the primitive cell. A point with * is interpolated, which is least sure for the lowest branches, and can make a real mode imaginary. At ζ = 0 the longitudinal modes have their shift for that direction. On a superlattice under 10 Å across, a low mode with * can be off by half or more, as one was in our test of HfVGe.", "The values leave out spin–orbit coupling.", "The remaining notes are on the crystal's structure and ground state.", "Without spin–orbit coupling, a narrow gap in r²SCAN+rVV10 of a compound of Sb, Te, Hg or Tl can be too wide as well as too narrow."], "caution": "Some of these results are doubtful; see the notes after them.", "structure": {"cell": {"a": 3.354, "c": 26.874}, "sites": [["W", "1a", 0, 0, 0], ["W", "2h", "1/3", "2/3", 0.2429], ["Mo", "1b", 0, 0, 0.5], ["Te", "2h", "1/3", "2/3", 0.4305], ["Se", "2g", 0, 0, 0.1816], ["Se", "2g", 0, 0, 0.3042], ["Se", "2h", "1/3", "2/3", 0.0613]], "relaxed_in": "r²SCAN+rVV10", "starting_structure": "a calculated one from the Alexandria database"}, "values": {"has_imaginary_modes": null, "highest_frequency_cm-1": 305, "optical_frequencies_at_gamma_cm-1": [15, 15, 16, 16, 22, 22, 26, 26, 37, 120, 120, 172, 172, 173, 173, 173, 173, 177, 242, 242, 243, 243, 243, 243, 243, 243, 250, 251, 253, 297, 303, 304, 305], "frequencies_at_zone_boundary_cm-1": {"A": [8, 8, 9, 9, 14, 14, 20, 20, 21, 21, 34, 35, 120, 120, 172, 172, 173, 173, 173, 173, 177, 242, 242, 243, 243, 243, 243, 243, 243, 250, 251, 253, 297, 303, 304, 305], "M": [90, 95, 96, 97, 99, 117, 120, 121, 127, 128, 129, 130, 140, 165, 184, 188, 189, 190, 207, 209, 211, 224, 225, 225, 235, 235, 236, 245, 251, 252, 252, 255, 261, 261, 262, 274], "L": [90, 95, 96, 97, 99, 117, 119, 121, 127, 128, 129, 130, 140, 165, 184, 188, 189, 190, 207, 209, 211, 224, 225, 225, 235, 235, 236, 245, 251, 252, 252, 255, 261, 261, 262, 274]}, "dispersion_cm-1": {"(ζ, 0, 0)": {"ζ = 0": [0, 0, 0, 15, 15, 16, 16, 22, 22, 26, 26, 37, 120, 120, 172, 172, 173, 173, 173, 173, 177, 242, 243, 243, 243, 243, 243, 243, 247, 250, 251, 253, 297, 303, 304, 305], "ζ = 1/4*": [63, 66, 67, 69, 73, 73, 74, 80, 95, 97, 98, 98, 131, 154, 166, 181, 181, 182, 197, 197, 198, 224, 224, 225, 240, 240, 240, 244, 258, 262, 263, 264, 278, 278, 279, 284], "ζ = 1/2": [90, 95, 96, 97, 99, 117, 120, 121, 127, 128, 129, 130, 140, 165, 184, 188, 189, 190, 207, 209, 211, 224, 225, 225, 235, 235, 236, 245, 251, 252, 252, 255, 261, 261, 262, 274]}, "(ζ, ζ, 0)": {"ζ = 0": [0, 0, 0, 15, 15, 16, 16, 22, 22, 26, 26, 37, 120, 120, 172, 172, 173, 173, 173, 173, 177, 242, 243, 243, 243, 243, 243, 243, 247, 250, 251, 253, 297, 303, 304, 305], "ζ = 1/3*": [89, 124, 124, 124, 126, 126, 127, 129, 131, 134, 134, 134, 153, 164, 168, 200, 201, 201, 203, 204, 205, 207, 207, 208, 237, 237, 238, 244, 245, 245, 245, 256, 262, 262, 263, 271], "ζ = 1/2": [90, 95, 96, 97, 99, 117, 120, 121, 127, 128, 129, 130, 140, 165, 184, 188, 189, 190, 207, 209, 211, 224, 225, 225, 235, 235, 236, 245, 251, 252, 252, 255, 261, 261, 262, 274]}, "(0, 0, ζ)": {"ζ = 0": [0, 0, 0, 15, 15, 16, 16, 22, 22, 26, 26, 37, 120, 120, 172, 172, 173, 173, 173, 173, 177, 242, 242, 243, 243, 243, 243, 243, 243, 250, 251, 253, 297, 303, 304, 305], "ζ = 1/4*": [4, 4, 7, 12, 12, 18, 18, 21, 22, 22, 31, 36, 120, 120, 172, 172, 173, 173, 173, 173, 177, 242, 242, 243, 243, 243, 243, 243, 243, 250, 251, 253, 297, 303, 304, 305], "ζ = 1/2": [8, 8, 9, 9, 14, 14, 20, 20, 21, 21, 34, 35, 120, 120, 172, 172, 173, 173, 173, 173, 177, 242, 242, 243, 243, 243, 243, 243, 243, 250, 251, 253, 297, 303, 304, 305]}}, "density_of_states": {"bin_width_cm-1": 20, "percent_of_modes": [0, 1, 3, 4, 8, 10, 9, 2, 6, 9, 10, 12, 13, 12, 2, 0]}, "mean_frequency_cm-1": 181, "mean_frequency_by_element_cm-1": {"W": 162, "Mo": 217, "Te": 145, "Se": 197}, "debye_temperature_of_the_mean_frequency_K": 348, "widest_gap_cm-1": 0, "zero_point_energy_meV_per_atom": 33.7, "vibrational_free_energy_meV_per_atom": {"50 K": 33, "100 K": 30, "200 K": 13, "298 K": -15, "600 K": -144, "1000 K": -373}, "vibrational_entropy_J_per_K_mol_atoms": {"50 K": 3.0, "100 K": 10.0, "200 K": 22.7, "298 K": 31.7, "600 K": 48.5, "1000 K": 61.1}, "isochoric_heat_capacity_J_per_K_mol_atoms": {"50 K": 6.0, "100 K": 14.6, "200 K": 21.4, "298 K": 23.2, "600 K": 24.5, "1000 K": 24.8}, "isochoric_specific_heat_at_298_K_J_per_g_K": 0.202, "mean_on_site_force_constant_N_per_m": {"W": 350, "Mo": 299, "Te": 182, "Se": 197}, "rms_displacement_along_one_axis_at_298_K_Å": null, "rms_displacement_along_one_axis_at_0_K_Å": null, "rms_displacement_by_axis_at_298_K_Å": null}, "ground_state": {"method": "r²SCAN+rVV10", "program": "dft", "energy_above_hull_meV_per_atom": 26, "magnetic_order": "none"}, "notes_on_the_results": {"notes": ["The optical frequencies at Γ are without the shift of the longitudinal modes, which takes none above the highest.", "The zone's boundary is listed only where a wave doubles the cell. The softest mode there has 35% of its kinetic energy on Te, 28% on W, 24% on Se and 13% on Mo, and moves the atoms mostly perpendicular to c.", "The spectrum has no gap wider than 6 cm⁻¹.", "A mode at Γ or on the zone's boundary is too soft, beside the calculation's noise, to be sure of its frequency or that it's real, so the displacements are unsettled and may be far off, and the sums at 50 to 200 K are less sure than the rest.", "The remaining notes are on the crystal's structure and ground state.", "Learned potentials relaxed some other structures of this formula and put them higher, and DFT didn't calculate them, so one may still be lower."]}, "run_times": {"this_property": ["r²SCAN+rVV10 single point (12 atoms, 288 k-points): 33 s on 4 vCPUs (AMD EPYC).", "r²SCAN+rVV10 single point, 44 runs: from 23 s (12 atoms, 288 k-points) to 80 s (24 atoms, 144 k-points) on 16 vCPUs (AMD EPYC), summing to 40 min.", "r²SCAN DFPT permittivity and Born charges with their ground state (12 atoms, 162 k-points, further k-points of its own for the field's response): 39 s on 16 vCPUs (AMD EPYC).", "phonopy, phonon spectrum and thermal properties from given force constants (12 atoms): 2 s on 4 vCPUs (AMD EPYC).", "phonopy, phonon density of states from given force constants (12 atoms): 1 s on 4 vCPUs (AMD EPYC).", "phonopy, phonon dispersion from given force constants (12 atoms): 1 s on 4 vCPUs (AMD EPYC).", "Together these used 11 vCPU-hours."]}}